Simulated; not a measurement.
{"formula": "Mg3Au4Zn2", "space_group": "C2/m", "property": "plasma frequency and Fermi velocity", "method": {"name": "r²SCAN", "program": "The DFT code and BoltzTraP2 26.3.1", "known_error": "In our tests on 28 metals, its plasma frequencies missed the measured ones by 13% in the median and were mostly too high, most of all in the magnets Fe and FeSn, at 1.7 and 2.6 times the measured."}, "notes": ["BoltzTraP2 interpolated the bands from 2896 irreducible k-points. The sums over the Fermi surface are at 300 K, without spin–orbit coupling. The plasma frequency is Drude's, unscreened. All electrons are taken to have one mean free path λ, which isn't calculated. Correlations that make electrons heavier are left out."], "values": {"plasma_frequency_eV": 7.15, "rms_fermi_velocity_1e5_m_per_s": 11.2, "resistivity_times_mean_free_path_1e-16_ohm_m2": 11.2, "lowest_plasma_frequency_eV": 6.64, "highest_plasma_frequency_eV": 7.55, "resistivity_times_mean_free_path_along_best_axis_1e-16_ohm_m2": 10.1, "resistivity_times_mean_free_path_along_worst_axis_1e-16_ohm_m2": 12.6}, "structure": {"cell": {"a": 8.895, "b": 4.026, "c": 8.68, "beta": 102.74}, "sites": [["Mg", "2a", 0, 0, 0], ["Mg", "4i", 0.3405, 0, 0.4283], ["Au", "4i", 0.0283, 0, 0.3387], ["Au", "4i", 0.3332, 0, 0.1111], ["Zn", "4i", 0.3344, 0, 0.7885]], "relaxed_in": "r²SCAN", "starting_structure": "a calculated one from the Alexandria database"}, "ground_state": {"method": "r²SCAN", "program": "dft", "energy_above_hull_meV_per_atom": 68, "magnetic_order": "none"}, "notes_on_the_results": {"notes": ["The plasma frequency is 7.55 eV at 16° from a, 7.22 along b and 6.64 at 16° from the normal to the ab plane, with a root mean square of 7.15. On their own k-mesh, these sums have 0.26 states per eV and atom at the Fermi level.", "The resistivity times λ is 10.1 × 10⁻¹⁶ Ω m² at 10° from a, 11.0 along b and 12.6 at 10° from the normal to the ab plane, with a harmonic mean of 11.2."]}, "run_times": {"this_property": ["r²SCAN single point with band energies, 9 runs (9 atoms, 300 k-points): from 11 s (bands at 148 k-points) to 26 s (bands at 966 k-points) on 16 vCPUs (AMD EPYC), summing to 2.9 min.", "BoltzTraP2, band interpolation and Boltzmann transport, 4 runs (9 atoms, 6 bands): from 11 s (390 irreducible k-points) to 66 s (2,896 irreducible k-points) on 4 vCPUs (AMD EPYC), summing to 1.7 min.", "Together these used 53 vCPU-minutes."]}}